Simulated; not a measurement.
{"material": "monolayer h-BN on Cu₃Au(111)", "family": "monolayer boron nitride on conductors", "design": {"channel": "h-BN", "contact": "Cu3Au", "face": null}, "system": "monolayer h-BN on Cu₃Au(111)", "channel": "h-BN", "contact": "Cu₃Au", "contact_structure": "L1₂", "contact_face": "(111)", "method": "One unstrained sheet on a slab of the contact, relaxed in r²SCAN+rVV10 by our DFT code, with 0.1 eV of Gaussian smearing, from a structure that the learned potential PET-MAD had chosen and relaxed. The free sheet's HSE06 band edges, with spin–orbit shifts from r²SCAN in VASP, are placed by the electrostatic potential at the sheet's innermost atoms. The values are the cells' weighted mean.", "check_against_measurements": {"summary": "Against published spectra on nine clean conductors (graphite, and faces of Cu, Ni, Pt, Ir, Rh and Ru, such as those of Fernandez et al.), the hole barriers were all too low, by 0.49 eV on average. The change from one contact to another was 0.40 eV off (root mean square), against 0.93 for predicting no change, or 0.39 against 0.52 without Ni. Rh counts at the upper of its two bands, and Ru at an upper band that was read by eye from a figure of Brugger et al. (2008). With the value that they state, the change is 1.14 eV off, against 1.44. A tenth measured contact gave no result. The other properties, the metallic compounds and the layered conductors but graphite weren't compared. These figures are from single relaxations, with no second start close to the contact.", "properties": {"hole barrier": {"bar": "missed, with an error in a change of 1.14 eV if Ru counts at its source's own value, against a bar of 0.40 and 1.44 for predicting no change, though the least resolved change rests on the 0.40 eV that its upper band gives", "least_change_taken_as_resolved": "0.4 eV"}}}, "known_limit": "A grown sheet's large moiré, with its tightly and loosely bound regions, isn't represented. Free h-BN's calculated conduction edge lies at Γ and near the vacuum level, so it is probably a diffuse state outside the sheet, which a contact would move. It was shifted rigidly all the same. The barrier to the sheet's own band at K is about 0.5 eV higher.", "limits": "This is an ideal, clean and static contact to an undoped sheet, unlike a metal that is evaporated straight onto one. The free sheet's edges are moved rigidly, which leaves out the contact's screening of the gap and the mixing of their states. Barriers read from transistors can be far lower. Only pure Fe, Co and Ni have spin, and no charge density wave is looked for, though a contact's free top layer can relax into one. The sheet can shift one thin slab's work function by up to about 0.3 eV.", "definitions": "The electron barrier is the sheet's conduction edge less the Fermi level, and the hole barrier the Fermi level less its valence edge. The spacing is between the two facing planes of atoms. The work of separation parts the two without letting either relax.", "free_sheet": {"structure": "honeycomb", "lattice_A": [2.499, 2.499], "ionisation_energy_eV": 6.576, "electron_affinity_eV": 0.955}, "values": {"electron_barrier_eV": 3.221, "hole_barrier_eV": 2.4, "work_function_of_slab_underside_eV": 5.043, "vacuum_level_change_on_adding_sheet_eV": -0.765, "rigid_work_of_separation_J_per_m2": 0.404, "spacing_between_outer_planes_A": 3.341}, "cells": [{"contact_thickness": "5 planes", "contact_strains": [-0.0102, -0.0102], "area_A2": 70.33, "weight": 0.5, "values": {"electron_barrier_eV": 3.23, "hole_barrier_eV": 2.391, "work_function_of_slab_underside_eV": 5.037, "vacuum_level_change_on_adding_sheet_eV": -0.751, "rigid_work_of_separation_J_per_m2": 0.399, "spacing_between_outer_planes_A": 3.351}, "largest_force_eV_per_A": 0.009, "structure_from_learned_potential": {"cell_A": [[-2.499, 8.658, 0.0], [-6.249, -6.494, 0.0], [0.0, 0.0, 26.047]], "symbols": ["B", "N", "B", "N", "B", "N", "B", "N", "B", "N", "B", "N", "B", "N", "B", "N", "B", "N", "B", "N", "B", "N", "B", "N", "B", "N", "Au", "Au", "Au", "Cu", "Cu", "Cu", "Cu", "Cu", "Cu", "Cu", "Cu", "Cu", "Au", "Au", "Au", "Cu", "Cu", "Cu", "Cu", "Cu", "Cu", "Cu", "Cu", "Cu", "Au", "Au", "Au", "Cu", "Cu", "Cu", "Cu", "Cu", "Cu", "Cu", "Cu", "Cu", "Au", "Au", "Au", "Cu", "Cu", "Cu", "Cu", "Cu", "Cu", "Cu", "Cu", "Cu", "Au", "Au", "Au", "Cu", "Cu", "Cu", "Cu", "Cu", "Cu", "Cu", "Cu", "Cu"], "positions_A": [[-9.237, -0.89, 19.022], [-9.237, 0.553, 19.029], [-10.486, 1.276, 19.028], [-10.487, 2.719, 19.046], [-11.736, 3.441, 19.025], [-11.736, 4.883, 19.045], [-7.988, 1.275, 19.013], [-7.987, 2.718, 19.047], [-9.237, 3.44, 19.039], [-9.236, 4.883, 19.034], [-10.486, 5.604, 19.026], [-10.486, 7.047, 19.019], [-6.739, 3.44, 19.028], [-6.737, 4.883, 19.043], [-7.987, 5.605, 19.029], [-7.987, 7.048, 19.033], [-9.236, 7.768, 19.003], [-9.237, 9.212, 18.991], [-4.239, 3.44, 19.028], [-4.239, 4.883, 19.046], [-5.488, 5.605, 19.033], [-5.487, 7.048, 19.029], [-6.737, 7.77, 19.013], [-6.738, 9.214, 19.007], [-7.988, 9.934, 18.997], [-7.988, 11.377, 19.021], [0.004, 0.003, 15.84], [-3.741, 3.608, 15.844], [-4.998, -1.445, 15.837], [-6.251, 2.918, 15.767], [-7.507, -2.124, 15.762], [-2.506, -0.692, 15.761], [-6.891, 0.341, 15.777], [-1.901, 1.771, 15.753], [-3.149, -3.28, 15.76], [-4.334, 1.071, 15.767], [-5.585, -3.98, 15.758], [-3.086, 6.129, 15.762], [-5.832, 1.443, 13.601], [-0.833, 2.886, 13.601], [-2.083, -2.165, 13.601], [-3.333, 2.165, 13.621], [-4.582, -2.886, 13.621], [-8.331, 0.722, 13.621], [-3.957, -0.361, 13.621], [-7.707, 3.247, 13.621], [-2.708, 4.69, 13.621], [-1.458, 0.361, 13.621], [-5.207, 3.968, 13.621], [-6.457, -1.082, 13.621], [-2.916, 0.722, 11.431], [-4.166, -4.329, 11.431], [-1.666, 5.772, 11.431], [-0.417, 1.443, 11.438], [-4.166, 5.051, 11.438], [-5.415, 0.0, 11.438], [-3.541, 7.576, 11.438], [-4.791, 2.525, 11.438], [-6.04, -2.525, 11.438], [-7.29, 1.804, 11.438], [-2.291, 3.247, 11.438], [-3.541, -1.804, 11.438], [-2.499, 8.658, 9.289], [-3.749, 3.608, 9.289], [-4.999, -1.443, 9.289], [-6.249, 2.886, 9.242], [-1.25, 4.329, 9.242], [-2.499, -0.722, 9.242], [-6.873, 0.361, 9.242], [-1.875, 1.804, 9.242], [-3.124, -3.247, 9.242], [-4.374, 1.082, 9.242], [-5.624, -3.968, 9.242], [-3.124, 6.133, 9.242], [-5.832, 1.443, 7.0], [-0.833, 2.886, 7.0], [-2.083, -2.165, 7.0], [-3.333, 2.165, 7.118], [-4.582, -2.886, 7.118], [-2.083, 7.215, 7.118], [-3.957, -0.361, 7.118], [-5.207, -5.411, 7.118], [-2.708, 4.69, 7.118], [-1.458, 0.361, 7.118], [-5.207, 3.968, 7.118], [-6.457, -1.082, 7.118]]}, "structure_after_dft": {"cell_A": [[-2.499, 8.658, 0.0], [-6.249, -6.494, 0.0], [0.0, 0.0, 26.047]], "symbols": ["B", "N", "B", "N", "B", "N", "B", "N", "B", "N", "B", "N", "B", "N", "B", "N", "B", "N", "B", "N", "B", "N", "B", "N", "B", "N", "Au", "Au", "Au", "Cu", "Cu", "Cu", "Cu", "Cu", "Cu", "Cu", "Cu", "Cu", "Au", "Au", "Au", "Cu", "Cu", "Cu", "Cu", "Cu", "Cu", "Cu", "Cu", "Cu", "Au", "Au", "Au", "Cu", "Cu", "Cu", "Cu", "Cu", "Cu", "Cu", "Cu", "Cu", "Au", "Au", "Au", "Cu", "Cu", "Cu", "Cu", "Cu", "Cu", "Cu", "Cu", "Cu", "Au", "Au", "Au", "Cu", "Cu", "Cu", "Cu", "Cu", "Cu", "Cu", "Cu", "Cu"], "positions_A": [[-9.234, -0.889, 19.081], [-9.235, 0.554, 19.087], [-10.484, 1.277, 19.083], [-10.484, 2.72, 19.094], [-11.734, 3.442, 19.082], [-11.733, 4.884, 19.096], [-7.985, 1.276, 19.073], [-7.985, 2.719, 19.097], [-9.234, 3.44, 19.084], [-9.234, 4.884, 19.078], [-10.484, 5.605, 19.079], [-10.483, 7.048, 19.077], [-6.736, 3.441, 19.082], [-6.735, 4.884, 19.089], [-7.984, 5.606, 19.079], [-7.984, 7.049, 19.087], [-9.234, 7.77, 19.067], [-9.235, 9.213, 19.06], [-4.236, 3.441, 19.078], [-4.236, 4.884, 19.095], [-5.485, 5.606, 19.084], [-5.485, 7.049, 19.082], [-6.735, 7.771, 19.07], [-6.735, 9.214, 19.072], [-7.985, 9.935, 19.063], [-7.986, 11.378, 19.076], [0.0, 0.001, 15.797], [-3.75, 3.607, 15.797], [-5.001, -1.444, 15.799], [-6.257, 2.922, 15.708], [-7.512, -2.124, 15.707], [-2.51, -0.688, 15.707], [-6.898, 0.337, 15.714], [-1.902, 1.775, 15.704], [-3.152, -3.275, 15.705], [-4.336, 1.071, 15.71], [-5.588, -3.978, 15.706], [-3.088, 6.126, 15.706], [-5.832, 1.443, 13.565], [-0.833, 2.886, 13.565], [-2.083, -2.165, 13.565], [-3.333, 2.165, 13.58], [-4.582, -2.886, 13.58], [-8.331, 0.722, 13.58], [-3.957, -0.361, 13.58], [-7.707, 3.247, 13.58], [-2.708, 4.69, 13.58], [-1.458, 0.361, 13.58], [-5.207, 3.968, 13.58], [-6.457, -1.082, 13.58], [-2.916, 0.722, 11.406], [-4.166, -4.329, 11.406], [-1.666, 5.772, 11.406], [-0.417, 1.443, 11.415], [-4.166, 5.051, 11.415], [-5.415, 0.0, 11.415], [-3.541, 7.576, 11.415], [-4.791, 2.525, 11.415], [-6.04, -2.525, 11.415], [-7.29, 1.804, 11.415], [-2.291, 3.247, 11.415], [-3.541, -1.804, 11.415], [-2.499, 8.658, 9.274], [-3.749, 3.608, 9.274], [-4.999, -1.443, 9.274], [-6.249, 2.886, 9.232], [-1.25, 4.329, 9.232], [-2.499, -0.722, 9.232], [-6.873, 0.361, 9.232], [-1.875, 1.804, 9.232], [-3.124, -3.247, 9.232], [-4.374, 1.082, 9.232], [-5.624, -3.968, 9.232], [-3.124, 6.133, 9.232], [-5.832, 1.443, 7.01], [-0.833, 2.886, 7.01], [-2.083, -2.165, 7.01], [-3.333, 2.165, 7.109], [-4.582, -2.886, 7.109], [-2.083, 7.215, 7.109], [-3.957, -0.361, 7.109], [-5.207, -5.411, 7.109], [-2.708, 4.69, 7.109], [-1.458, 0.361, 7.109], [-5.207, 3.968, 7.109], [-6.457, -1.082, 7.109]]}}, {"contact_thickness": "6 planes", "contact_strains": [-0.0102, -0.0102], "area_A2": 70.33, "weight": 0.5, "values": {"electron_barrier_eV": 3.211, "hole_barrier_eV": 2.409, "work_function_of_slab_underside_eV": 5.049, "vacuum_level_change_on_adding_sheet_eV": -0.778, "rigid_work_of_separation_J_per_m2": 0.408, "spacing_between_outer_planes_A": 3.331}, "largest_force_eV_per_A": 0.01, "structure_from_learned_potential": {"cell_A": [[-2.499, 8.658, 0.0], [-6.249, -6.494, 0.0], [0.0, 0.0, 28.23]], "symbols": ["B", "N", "B", "N", "B", "N", "B", "N", "B", "N", "B", "N", "B", "N", "B", "N", "B", "N", "B", "N", "B", "N", "B", "N", "B", "N", "Au", "Au", "Au", "Cu", "Cu", "Cu", "Cu", "Cu", "Cu", "Cu", "Cu", "Cu", "Au", "Au", "Au", "Cu", "Cu", "Cu", "Cu", "Cu", "Cu", "Cu", "Cu", "Cu", "Au", "Au", "Au", "Cu", "Cu", "Cu", "Cu", "Cu", "Cu", "Cu", "Cu", "Cu", "Au", "Au", "Au", "Cu", "Cu", "Cu", "Cu", "Cu", "Cu", "Cu", "Cu", "Cu", "Au", "Au", "Au", "Cu", "Cu", "Cu", "Cu", "Cu", "Cu", "Cu", "Cu", "Cu", "Au", "Au", "Au", "Cu", "Cu", "Cu", "Cu", "Cu", "Cu", "Cu", "Cu", "Cu"], "positions_A": [[-8.935, -1.503, 21.202], [-8.935, -0.06, 21.205], [-10.184, 0.662, 21.209], [-10.184, 2.105, 21.228], [-11.434, 2.826, 21.217], [-11.433, 4.269, 21.217], [-7.685, 0.662, 21.204], [-7.684, 2.105, 21.228], [-8.934, 2.827, 21.213], [-8.934, 4.271, 21.212], [-10.184, 4.991, 21.201], [-10.184, 6.434, 21.196], [-6.435, 2.826, 21.215], [-6.435, 4.27, 21.226], [-7.684, 4.992, 21.213], [-7.684, 6.434, 21.23], [-8.934, 7.156, 21.203], [-8.935, 8.599, 21.207], [-3.935, 2.826, 21.212], [-3.935, 4.269, 21.228], [-5.184, 4.99, 21.215], [-5.185, 6.434, 21.215], [-6.434, 7.156, 21.217], [-6.435, 8.599, 21.227], [-7.684, 9.32, 21.21], [-7.685, 10.763, 21.217], [0.004, 0.0, 18.029], [-3.749, 3.613, 18.028], [-4.997, -1.443, 18.027], [-6.256, 2.924, 17.942], [-7.508, -2.132, 17.955], [-2.506, -0.681, 17.936], [-6.893, 0.334, 17.952], [-1.9, 1.777, 17.946], [-3.151, -3.271, 17.945], [-4.335, 1.075, 17.94], [-5.592, -3.977, 17.947], [-3.086, 6.128, 17.95], [-5.832, 1.443, 15.781], [-0.833, 2.886, 15.781], [-2.083, -2.165, 15.781], [-3.333, 2.165, 15.808], [-4.582, -2.886, 15.808], [-8.331, 0.722, 15.808], [-3.957, -0.361, 15.808], [-7.707, 3.247, 15.808], [-2.708, 4.69, 15.808], [-1.458, 0.361, 15.808], [-5.207, 3.968, 15.808], [-6.457, -1.082, 15.808], [-2.916, 0.722, 13.622], [-4.166, -4.329, 13.622], [-1.666, 5.772, 13.622], [-0.417, 1.443, 13.617], [-4.166, 5.051, 13.617], [-5.415, 0.0, 13.617], [-3.541, 7.576, 13.617], [-4.791, 2.525, 13.617], [-6.04, -2.525, 13.617], [-7.29, 1.804, 13.617], [-2.291, 3.247, 13.617], [-3.541, -1.804, 13.617], [-2.499, 8.658, 11.434], [-3.749, 3.608, 11.434], [-4.999, -1.443, 11.434], [-6.249, 2.886, 11.445], [-1.25, 4.329, 11.445], [-2.499, -0.722, 11.445], [-6.873, 0.361, 11.445], [-1.875, 1.804, 11.445], [-3.124, -3.247, 11.445], [-4.374, 1.082, 11.445], [-5.624, -3.968, 11.445], [-3.124, 6.133, 11.445], [-5.832, 1.443, 9.293], [-0.833, 2.886, 9.293], [-2.083, -2.165, 9.293], [-3.333, 2.165, 9.242], [-4.582, -2.886, 9.242], [-2.083, 7.215, 9.242], [-3.957, -0.361, 9.242], [-5.207, -5.411, 9.242], [-2.708, 4.69, 9.242], [-1.458, 0.361, 9.242], [-5.207, 3.968, 9.242], [-6.457, -1.082, 9.242], [-2.916, 0.722, 7.0], [-6.665, 4.329, 7.0], [-1.666, 5.772, 7.0], [-0.417, 1.443, 7.119], [-4.166, 5.051, 7.119], [-5.415, 0.0, 7.119], [-3.541, 7.576, 7.119], [-4.791, 2.525, 7.119], [-6.04, -2.525, 7.119], [-7.29, 1.804, 7.119], [-2.291, 3.247, 7.119], [-3.541, -1.804, 7.119]]}, "structure_after_dft": {"cell_A": [[-2.499, 8.658, 0.0], [-6.249, -6.494, 0.0], [0.0, 0.0, 28.23]], "symbols": ["B", "N", "B", "N", "B", "N", "B", "N", "B", "N", "B", "N", "B", "N", "B", "N", "B", "N", "B", "N", "B", "N", "B", "N", "B", "N", "Au", "Au", "Au", "Cu", "Cu", "Cu", "Cu", "Cu", "Cu", "Cu", "Cu", "Cu", "Au", "Au", "Au", "Cu", "Cu", "Cu", "Cu", "Cu", "Cu", "Cu", "Cu", "Cu", "Au", "Au", "Au", "Cu", "Cu", "Cu", "Cu", "Cu", "Cu", "Cu", "Cu", "Cu", "Au", "Au", "Au", "Cu", "Cu", "Cu", "Cu", "Cu", "Cu", "Cu", "Cu", "Cu", "Au", "Au", "Au", "Cu", "Cu", "Cu", "Cu", "Cu", "Cu", "Cu", "Cu", "Cu", "Au", "Au", "Au", "Cu", "Cu", "Cu", "Cu", "Cu", "Cu", "Cu", "Cu", "Cu"], "positions_A": [[-8.932, -1.502, 21.215], [-8.933, -0.059, 21.222], [-10.182, 0.663, 21.228], [-10.182, 2.105, 21.248], [-11.431, 2.827, 21.239], [-11.43, 4.27, 21.236], [-7.683, 0.663, 21.224], [-7.682, 2.106, 21.248], [-8.932, 2.827, 21.232], [-8.931, 4.271, 21.228], [-10.181, 4.992, 21.219], [-10.181, 6.435, 21.21], [-6.433, 2.828, 21.236], [-6.433, 4.27, 21.243], [-7.682, 4.992, 21.232], [-7.682, 6.436, 21.244], [-8.932, 7.157, 21.218], [-8.933, 8.601, 21.225], [-3.933, 2.827, 21.227], [-3.933, 4.27, 21.239], [-5.183, 4.991, 21.231], [-5.183, 6.435, 21.229], [-6.433, 7.157, 21.233], [-6.433, 8.6, 21.247], [-7.682, 9.321, 21.231], [-7.683, 10.764, 21.234], [0.001, 0.001, 17.966], [-3.751, 3.61, 17.967], [-4.998, -1.445, 17.966], [-6.26, 2.926, 17.876], [-7.51, -2.128, 17.886], [-2.51, -0.683, 17.876], [-6.898, 0.332, 17.881], [-1.904, 1.776, 17.878], [-3.152, -3.274, 17.878], [-4.336, 1.072, 17.877], [-5.588, -3.979, 17.879], [-3.083, 6.125, 17.881], [-5.832, 1.443, 15.749], [-0.833, 2.886, 15.749], [-2.083, -2.165, 15.749], [-3.333, 2.165, 15.766], [-4.582, -2.886, 15.766], [-8.331, 0.722, 15.766], [-3.957, -0.361, 15.766], [-7.707, 3.247, 15.766], [-2.708, 4.69, 15.766], [-1.458, 0.361, 15.766], [-5.207, 3.968, 15.766], [-6.457, -1.082, 15.766], [-2.916, 0.722, 13.604], [-4.166, -4.329, 13.604], [-1.666, 5.772, 13.604], [-0.417, 1.443, 13.597], [-4.166, 5.051, 13.597], [-5.415, 0.0, 13.597], [-3.541, 7.576, 13.597], [-4.791, 2.525, 13.597], [-6.04, -2.525, 13.597], [-7.29, 1.804, 13.597], [-2.291, 3.247, 13.597], [-3.541, -1.804, 13.597], [-2.499, 8.658, 11.432], [-3.749, 3.608, 11.432], [-4.999, -1.443, 11.432], [-6.249, 2.886, 11.445], [-1.25, 4.329, 11.445], [-2.499, -0.722, 11.445], [-6.873, 0.361, 11.445], [-1.875, 1.804, 11.445], [-3.124, -3.247, 11.445], [-4.374, 1.082, 11.445], [-5.624, -3.968, 11.445], [-3.124, 6.133, 11.445], [-5.832, 1.443, 9.306], [-0.833, 2.886, 9.306], [-2.083, -2.165, 9.306], [-3.333, 2.165, 9.263], [-4.582, -2.886, 9.263], [-2.083, 7.215, 9.263], [-3.957, -0.361, 9.263], [-5.207, -5.411, 9.263], [-2.708, 4.69, 9.263], [-1.458, 0.361, 9.263], [-5.207, 3.968, 9.263], [-6.457, -1.082, 9.263], [-2.916, 0.722, 7.058], [-6.665, 4.329, 7.058], [-1.666, 5.772, 7.058], [-0.417, 1.443, 7.154], [-4.166, 5.051, 7.154], [-5.415, 0.0, 7.154], [-3.541, 7.576, 7.154], [-4.791, 2.525, 7.154], [-6.04, -2.525, 7.154], [-7.29, 1.804, 7.154], [-2.291, 3.247, 7.154], [-3.541, -1.804, 7.154]]}}], "notes_on_the_results": {"notes": ["in the first cell, a second start, pressed to 2.2 Å from the contact, found no lower minimum close to it", "in the second cell, a second start, pressed to 2.2 Å from the contact, found no lower minimum close to it"]}, "run_times": ["starting structure from the learned potential PET-MAD, 2 runs (86 to 98 atoms): 34 to 40 s each on 16 vCPUs (Intel Xeon).", "r²SCAN+rVV10 relaxation in our DFT code, 2 runs (86 atoms): 812 to 2,062 s each on 16 vCPUs (AMD EPYC, Intel Xeon).", "r²SCAN+rVV10 single point in our DFT code, 2 runs (86 to 98 atoms): 139 to 263 s each on 60 vCPUs (AMD EPYC).", "r²SCAN+rVV10 single points on the whole and its two parts in our DFT code (86 atoms): 169 s on 16 vCPUs (AMD EPYC).", "r²SCAN+rVV10 relaxation in our DFT code, 2 runs (98 atoms): 269 to 853 s each on 60 vCPUs (AMD EPYC).", "r²SCAN+rVV10 single points on the whole and its two parts in our DFT code (98 atoms): 117 s on 60 vCPUs (AMD EPYC)."]}